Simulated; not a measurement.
{"formula": "V3Cr2Au", "space_group": "P4/mmm", "property": "plasma frequency and Fermi velocity", "method": {"name": "r²SCAN", "program": "The DFT code and BoltzTraP2 26.3.1", "known_error": "In our tests on 28 metals, its plasma frequencies missed the measured ones by 13% in the median and were mostly too high, most of all in the magnets Fe and FeSn, at 1.7 and 2.6 times the measured."}, "notes": ["BoltzTraP2 interpolated the bands from 1416 irreducible k-points. The sums over the Fermi surface are at 300 K, without spin–orbit coupling. The plasma frequency is Drude's, unscreened. All electrons are taken to have one mean free path λ, which isn't calculated. Correlations that make electrons heavier are left out.", "These are the figures of the magnetic order that is given, and can change much with that order.", "The remaining notes are on the crystal's structure and ground state.", "r²SCAN puts the magnetic metals Cr, Fe and Co too low in energy beside many of their compounds, so one that has been made can seem unstable, most of all where that element is among its competing phases.", "r²SCAN can give a metal moments that are too large, or that the real one lacks, and can choose the wrong order.", "r²SCAN's large moments on V made several metals' volumes over 5% too large in our tests."], "values": {"plasma_frequency_eV": 3.43, "rms_fermi_velocity_1e5_m_per_s": 2.76, "resistivity_times_mean_free_path_1e-16_ohm_m2": 14.3, "lowest_plasma_frequency_eV": 3.06, "highest_plasma_frequency_eV": 3.61, "resistivity_times_mean_free_path_along_best_axis_1e-16_ohm_m2": 13.5, "resistivity_times_mean_free_path_along_worst_axis_1e-16_ohm_m2": 16.3, "spin_polarisation_of_current_percent": -6}, "structure": {"cell": {"a": 3.039, "c": 9.038}, "sites": [["V", "1a", 0, 0, 0], ["V", "2g", 0, 0, 0.3088], ["Cr", "2h", 0.5, 0.5, 0.1612], ["Au", "1d", 0.5, 0.5, 0.5]], "relaxed_in": "r²SCAN", "starting_structure": "a calculated one from the Alexandria database"}, "ground_state": {"method": "r²SCAN", "program": "dft", "energy_above_hull_meV_per_atom": 86, "magnetic_order": "ferrimagnetic"}, "notes_on_the_results": {"notes": ["The plasma frequency is 3.61 eV in the ab plane and 3.06 along c, with a root mean square of 3.43.", "The resistivity times λ is 13.5 × 10⁻¹⁶ Ω m² in the ab plane and 16.3 along c, with a harmonic mean of 14.3.", "The mean plasma frequency is 2.35 eV for the majority spin and 2.51 eV for the minority spin, which add in squares. In these sums the two spins have 0.72 and 0.11 states per eV and atom, with root-mean-square velocities of 2.03 and 5.59 × 10⁵ m/s. With one relaxation time, the current's spin polarisation is 6%, in favour of the minority spin."]}, "run_times": {"this_property": ["r²SCAN single point with band energies (6 atoms, 1,024 k-points, bands at 98 k-points, spin-polarised): 26 s on 4 vCPUs (Intel Xeon).", "r²SCAN single point with band energies, 7 runs (6 atoms, 1,024 k-points, spin-polarised): from 10 s to 39 s (both of those: bands at 320 k-points) on 16 vCPUs, summing to 2.1 min.", "BoltzTraP2, band interpolation and Boltzmann transport, 4 runs (6 atoms, 13 bands): from 7 s (98 irreducible k-points) to 20 s (1,416 irreducible k-points) on 4 vCPUs (AMD EPYC), summing to 46 s.", "Together these used 39 vCPU-minutes."]}}